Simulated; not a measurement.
{"material": "amorphous Nb₀.₉Hf₀.₁O₂.₄₅ on GaN", "family": "amorphous insulators on GaN and silicon carbide", "design": {"channel": "GaN", "host": "Nb", "guest": "Hf", "share": 0.1, "nitrogen": 0}, "what": "one periodic stack of amorphous Nb₀.₉Hf₀.₁O₂.₄₅ and GaN(0001), with two interfaces", "formula": "Ga120Hf3Nb28H18N120O85", "method": "Quenched from the melt with the learned potential PET-MAD, and partly relaxed in r²SCAN with the channel's inner planes held. The barriers use this stack's line-up, HSE06 edges for the channel, and dielectric-dependent PBE0 edges for the vibrating glass. The channel is two mirrored halves, whose backs are capped with hydrogen and face each other across a gap.", "check_against_measurements": {"summary": "Barriers for holes were compared with 18 photoemission values from three groups, mostly of simple oxides on GaN. A change of insulator within one group's values was 0.63 eV off, against 1.03 eV for predicting no change, but among the metal oxides alone it was hardly better than predicting no change. Barriers for electrons failed the same check (1.6 eV off, no better than no change), and oxynitrides, the interface's own dipole and the other properties are unchecked.", "properties": {"barrier for holes": {"bar": "missed, with an error in a change of 0.63 eV, where 0.5 was allowed and predicting no change gives 1.03", "least_change_taken_as_resolved": "0.65 eV"}}, "failed": {"barrier for electrons": "an error in a change of 1.63 eV, against a bar of 0.50 and 1.60 for predicting no change"}}, "known_limit": "Against 12 measured cases on GaN and SiC, ten of this method's conduction edges were within about 0.8 eV, as often high as low. MgO's was about 3 eV too low, and that of an oxide of Al and Ti 1.5 eV too high. So a change in the barrier for electrons between insulators was no better than predicting none.", "caveats": ["By our own rule, a cell is partly crystallised if its cations' strongest Bragg peak is over half a perfect crystal's. Glassy ones have 0.15 to 0.4 of it, and some lie between.", "The hybrid's gaps of these glasses can miss those of real films by about 2 eV either way. Silica's is 9.9 eV against a measured 8.9 (Afanas'ev and Stesmans, 2000), and MgO's barriers on GaN are 2.3 eV for holes and 0.1 for electrons, against a measured 1.2 and 2.8 (Supardan and colleagues, 2019)."], "quench_ps": 13.8, "partly_crystallised": false, "strongest_bragg_peak_of_the_cations": 0.267, "barriers_ev": {"electrons": 0.341, "holes": 1.855}, "r2scan_gap_at_one_k_point_ev": 2.14, "largest_force_left_ev_angstrom": 0.113, "structure_from_learned_potential": {"lattice_angstrom": [[9.567, 5.524, 0.0], [-9.567, 5.524, 0.0], [0.0, 0.0, 52.186]], "sites_fractional": [["Ga", 0.9963, 0.5031, 0.5364], ["Ga", 0.163, 0.8362, 0.5352], ["Ga", 0.995, 0.0035, 0.5374], ["Ga", 0.1603, 0.338, 0.539], ["Ga", 0.3305, 0.6694, 0.5369], ["Ga", 0.3273, 0.1676, 0.5383], ["Ga", 0.4962, 0.5023, 0.5374], ["Ga", 0.6628, 0.8343, 0.5363], ["Ga", 0.4929, 0.0014, 0.5392], ["Ga", 0.6639, 0.3368, 0.5398], ["Ga", 0.8266, 0.6668, 0.5396], ["Ga", 0.8281, 0.169, 0.5366], ["N", 0.1633, 0.6681, 0.5242], ["N", 0.3294, 0.003, 0.5246], ["N", 0.162, 0.1716, 0.5261], ["N", 0.3287, 0.5011, 0.5257], ["N", 0.4963, 0.8371, 0.5256], ["N", 0.4966, 0.3343, 0.5265], ["N", 0.6638, 0.6671, 0.5247], ["N", 0.8288, 0.0029, 0.5249], ["N", 0.6598, 0.1686, 0.5264], ["N", 0.8289, 0.5024, 0.5258], ["N", 0.9926, 0.8344, 0.526], ["N", 0.9951, 0.3361, 0.5247], ["Ga", 0.1662, 0.6664, 0.4874], ["Ga", 0.3336, 0.0009, 0.4878], ["Ga", 0.1665, 0.1677, 0.4885], ["Ga", 0.3326, 0.4998, 0.4882], ["Ga", 0.4994, 0.8344, 0.4881], ["Ga", 0.5, 0.3333, 0.4887], ["Ga", 0.6668, 0.6664, 0.4879], ["Ga", 0.8329, 0.0005, 0.4877], ["Ga", 0.6652, 0.1671, 0.4886], ["Ga", 0.8322, 0.5003, 0.4884], ["Ga", 0.998, 0.8328, 0.4882], ["Ga", 0.9999, 0.3338, 0.4878], ["N", 0.0, 0.5, 0.4756], ["N", 0.1667, 0.8333, 0.4756], ["N", 0.0, 0.0, 0.4756], ["N", 0.1667, 0.3333, 0.4756], ["N", 0.3333, 0.6667, 0.4756], ["N", 0.3333, 0.1667, 0.4756], ["N", 0.5, 0.5, 0.4756], ["N", 0.6667, 0.8333, 0.4756], ["N", 0.5, 0.0, 0.4756], ["N", 0.6667, 0.3333, 0.4756], ["N", 0.8333, 0.6667, 0.4756], ["N", 0.8333, 0.1667, 0.4756], ["Ga", 0.0, 0.5, 0.4381], ["Ga", 0.1667, 0.8333, 0.4381], ["Ga", 0.0, 0.0, 0.4381], ["Ga", 0.1667, 0.3333, 0.4381], ["Ga", 0.3333, 0.6667, 0.4381], ["Ga", 0.3333, 0.1667, 0.4381], ["Ga", 0.5, 0.5, 0.4381], ["Ga", 0.6667, 0.8333, 0.4381], ["Ga", 0.5, 0.0, 0.4381], ["Ga", 0.6667, 0.3333, 0.4381], ["Ga", 0.8333, 0.6667, 0.4381], ["Ga", 0.8333, 0.1667, 0.4381], ["N", 0.1667, 0.6667, 0.4258], ["N", 0.3333, 1.0, 0.4258], ["N", 0.1667, 0.1667, 0.4258], ["N", 0.3333, 0.5, 0.4258], ["N", 0.5, 0.8333, 0.4258], ["N", 0.5, 0.3333, 0.4258], ["N", 0.6667, 0.6667, 0.4258], ["N", 0.8333, 1.0, 0.4258], ["N", 0.6667, 0.1667, 0.4258], ["N", 0.8333, 0.5, 0.4258], ["N", 0.0, 0.8333, 0.4258], ["N", 1.0, 0.3333, 0.4258], ["Ga", 0.1667, 0.6667, 0.3883], ["Ga", 0.3333, 1.0, 0.3883], ["Ga", 0.1667, 0.1667, 0.3883], ["Ga", 0.3333, 0.5, 0.3883], ["Ga", 0.5, 0.8333, 0.3883], ["Ga", 0.5, 0.3333, 0.3883], ["Ga", 0.6667, 0.6667, 0.3883], ["Ga", 0.8333, 1.0, 0.3883], ["Ga", 0.6667, 0.1667, 0.3883], ["Ga", 0.8333, 0.5, 0.3883], ["Ga", 0.0, 0.8333, 0.3883], ["Ga", 1.0, 0.3333, 0.3883], ["N", 0.0, 0.5, 0.3761], ["N", 0.1667, 0.8333, 0.3761], ["N", 0.0, 0.0, 0.3761], ["N", 0.1667, 0.3333, 0.3761], ["N", 0.3333, 0.6667, 0.3761], ["N", 0.3333, 0.1667, 0.3761], ["N", 0.5, 0.5, 0.3761], ["N", 0.6667, 0.8333, 0.3761], ["N", 0.5, 0.0, 0.3761], ["N", 0.6667, 0.3333, 0.3761], ["N", 0.8333, 0.6667, 0.3761], ["N", 0.8333, 0.1667, 0.3761], ["Ga", 0.0, 0.5, 0.3386], ["Ga", 0.1667, 0.8333, 0.3386], ["Ga", 0.0, 0.0, 0.3386], ["Ga", 0.1667, 0.3333, 0.3386], ["Ga", 0.3333, 0.6667, 0.3386], ["Ga", 0.3333, 0.1667, 0.3386], ["Ga", 0.5, 0.5, 0.3386], ["Ga", 0.6667, 0.8333, 0.3386], ["Ga", 0.5, 0.0, 0.3386], ["Ga", 0.6667, 0.3333, 0.3386], ["Ga", 0.8333, 0.6667, 0.3386], ["Ga", 0.8333, 0.1667, 0.3386], ["N", 0.1667, 0.6667, 0.3263], ["N", 0.3333, 1.0, 0.3263], ["N", 0.1667, 0.1667, 0.3263], ["N", 0.3333, 0.5, 0.3263], ["N", 0.5, 0.8333, 0.3263], ["N", 0.5, 0.3333, 0.3263], ["N", 0.6667, 0.6667, 0.3263], ["N", 0.8333, 1.0, 0.3263], ["N", 0.6667, 0.1667, 0.3263], ["N", 0.8333, 0.5, 0.3263], ["N", 0.0, 0.8333, 0.3263], ["N", 1.0, 0.3333, 0.3263], ["H", 0.3333, 1.0, 0.3068], ["H", 0.1667, 0.1667, 0.3068], ["H", 0.3333, 0.5, 0.3068], ["H", 0.5, 0.8333, 0.3068], ["H", 0.6667, 0.6667, 0.3068], ["H", 0.6667, 0.1667, 0.3068], ["H", 0.8333, 0.5, 0.3068], ["H", 0.0, 0.8333, 0.3068], ["H", 1.0, 0.3333, 0.3068], ["Ga", 0.0039, 0.5005, 0.9992], ["Ga", 0.1691, 0.8326, 0.9997], ["Ga", 0.0008, 0.0023, 0.0008], ["Ga", 0.1684, 0.3306, 0.9995], ["Ga", 0.3334, 0.6619, 0.0007], ["Ga", 0.3406, 0.1666, 0.0007], ["Ga", 0.5024, 0.498, 0.0017], ["Ga", 0.6697, 0.8331, 0.0023], ["Ga", 0.5057, 0.9962, 0.9981], ["Ga", 0.6724, 0.3341, 0.0013], ["Ga", 0.8357, 0.6665, 0.0012], ["Ga", 0.8357, 0.1694, 0.9996], ["N", 0.1683, 0.666, 0.0123], ["N", 0.3382, 0.9967, 0.0113], ["N", 0.1725, 0.1668, 0.012], ["N", 0.3342, 0.4955, 0.0126], ["N", 0.4987, 0.8285, 0.0125], ["N", 0.5059, 0.3334, 0.0137], ["N", 0.6693, 0.6651, 0.0129], ["N", 0.8354, 0.0039, 0.0131], ["N", 0.6671, 0.1646, 0.012], ["N", 0.8385, 0.5006, 0.0127], ["N", 0.0028, 0.8362, 0.0122], ["N", 0.004, 0.335, 0.0121], ["Ga", 0.1665, 0.6663, 0.0496], ["Ga", 0.3344, 0.9992, 0.0491], ["Ga", 0.1678, 0.1673, 0.0495], ["Ga", 0.333, 0.4991, 0.0498], ["Ga", 0.4993, 0.833, 0.0497], ["Ga", 0.5009, 0.3332, 0.0503], ["Ga", 0.6671, 0.6663, 0.0502], ["Ga", 0.834, 0.0014, 0.05], ["Ga", 0.6665, 0.1658, 0.0494], ["Ga", 0.8344, 0.4999, 0.0499], ["Ga", 0.0008, 0.8341, 0.0496], ["Ga", 0.0006, 0.3338, 0.0494], ["N", 0.0, 0.5, 0.062], ["N", 0.1667, 0.8333, 0.062], ["N", 0.0, 0.0, 0.062], ["N", 0.1667, 0.3333, 0.062], ["N", 0.3333, 0.6667, 0.062], ["N", 0.3333, 0.1667, 0.062], ["N", 0.5, 0.5, 0.062], ["N", 0.6667, 0.8333, 0.062], ["N", 0.5, 0.0, 0.062], ["N", 0.6667, 0.3333, 0.062], ["N", 0.8333, 0.6667, 0.062], ["N", 0.8333, 0.1667, 0.062], ["Ga", 0.0, 0.5, 0.0995], ["Ga", 0.1667, 0.8333, 0.0995], ["Ga", 0.0, 0.0, 0.0995], ["Ga", 0.1667, 0.3333, 0.0995], ["Ga", 0.3333, 0.6667, 0.0995], ["Ga", 0.3333, 0.1667, 0.0995], ["Ga", 0.5, 0.5, 0.0995], ["Ga", 0.6667, 0.8333, 0.0995], ["Ga", 0.5, 0.0, 0.0995], ["Ga", 0.6667, 0.3333, 0.0995], ["Ga", 0.8333, 0.6667, 0.0995], ["Ga", 0.8333, 0.1667, 0.0995], ["N", 0.1667, 0.6667, 0.1118], ["N", 0.3333, 1.0, 0.1118], ["N", 0.1667, 0.1667, 0.1118], ["N", 0.3333, 0.5, 0.1118], ["N", 0.5, 0.8333, 0.1118], ["N", 0.5, 0.3333, 0.1118], ["N", 0.6667, 0.6667, 0.1118], ["N", 0.8333, 1.0, 0.1118], ["N", 0.6667, 0.1667, 0.1118], ["N", 0.8333, 0.5, 0.1118], ["N", 0.0, 0.8333, 0.1118], ["N", 1.0, 0.3333, 0.1118], ["Ga", 0.1667, 0.6667, 0.1493], ["Ga", 0.3333, 1.0, 0.1493], ["Ga", 0.1667, 0.1667, 0.1493], ["Ga", 0.3333, 0.5, 0.1493], ["Ga", 0.5, 0.8333, 0.1493], ["Ga", 0.5, 0.3333, 0.1493], ["Ga", 0.6667, 0.6667, 0.1493], ["Ga", 0.8333, 1.0, 0.1493], ["Ga", 0.6667, 0.1667, 0.1493], ["Ga", 0.8333, 0.5, 0.1493], ["Ga", 0.0, 0.8333, 0.1493], ["Ga", 1.0, 0.3333, 0.1493], ["N", 0.0, 0.5, 0.1616], ["N", 0.1667, 0.8333, 0.1616], ["N", 0.0, 0.0, 0.1616], ["N", 0.1667, 0.3333, 0.1616], ["N", 0.3333, 0.6667, 0.1616], ["N", 0.3333, 0.1667, 0.1616], ["N", 0.5, 0.5, 0.1616], ["N", 0.6667, 0.8333, 0.1616], ["N", 0.5, 0.0, 0.1616], ["N", 0.6667, 0.3333, 0.1616], ["N", 0.8333, 0.6667, 0.1616], ["N", 0.8333, 0.1667, 0.1616], ["Ga", 0.0, 0.5, 0.1991], ["Ga", 0.1667, 0.8333, 0.1991], ["Ga", 0.0, 0.0, 0.1991], ["Ga", 0.1667, 0.3333, 0.1991], ["Ga", 0.3333, 0.6667, 0.1991], ["Ga", 0.3333, 0.1667, 0.1991], ["Ga", 0.5, 0.5, 0.1991], ["Ga", 0.6667, 0.8333, 0.1991], ["Ga", 0.5, 0.0, 0.1991], ["Ga", 0.6667, 0.3333, 0.1991], ["Ga", 0.8333, 0.6667, 0.1991], ["Ga", 0.8333, 0.1667, 0.1991], ["N", 0.1667, 0.6667, 0.2113], ["N", 0.3333, 1.0, 0.2113], ["N", 0.1667, 0.1667, 0.2113], ["N", 0.3333, 0.5, 0.2113], ["N", 0.5, 0.8333, 0.2113], ["N", 0.5, 0.3333, 0.2113], ["N", 0.6667, 0.6667, 0.2113], ["N", 0.8333, 1.0, 0.2113], ["N", 0.6667, 0.1667, 0.2113], ["N", 0.8333, 0.5, 0.2113], ["N", 0.0, 0.8333, 0.2113], ["N", 1.0, 0.3333, 0.2113], ["H", 0.3333, 1.0, 0.2309], ["H", 0.1667, 0.1667, 0.2309], ["H", 0.3333, 0.5, 0.2309], ["H", 0.5, 0.8333, 0.2309], ["H", 0.6667, 0.6667, 0.2309], ["H", 0.6667, 0.1667, 0.2309], ["H", 0.8333, 0.5, 0.2309], ["H", 0.0, 0.8333, 0.2309], ["H", 1.0, 0.3333, 0.2309], ["Nb", 0.1623, 0.68, 0.5894], ["O", 0.6835, 0.369, 0.5751], ["O", 0.0623, 0.4129, 0.6772], ["O", 0.7912, 0.8436, 0.6132], ["Nb", 0.5239, 0.3437, 0.9484], ["O", 0.1199, 0.9708, 0.6111], ["O", 0.3064, 0.99, 0.707], ["Nb", 0.8331, 0.3318, 0.9385], ["Nb", 0.0027, 0.4488, 0.7047], ["O", 0.225, 0.3356, 0.7686], ["O", 0.1484, 0.3247, 0.9634], ["O", 0.7049, 0.6767, 0.8848], ["O", 0.9814, 0.6634, 0.6137], ["O", 0.872, 0.2516, 0.7194], ["O", 0.1766, 0.8557, 0.811], ["O", 0.915, 0.101, 0.7654], ["Nb", 0.7877, 0.4965, 0.6003], ["O", 0.4851, 0.6736, 0.6186], ["O", 0.3302, 0.7205, 0.6636], ["O", 0.4048, 0.237, 0.9187], ["O", 0.1201, 0.6674, 0.7026], ["O", 0.6577, 0.8145, 0.5709], ["O", 0.3115, 0.1494, 0.573], ["O", 0.7628, 0.4475, 0.6437], ["O", 0.8262, 0.9755, 0.6989], ["O", 0.136, 0.9869, 0.8664], ["Nb", 0.8559, 0.0866, 0.7293], ["O", 0.3349, 0.4827, 0.9211], ["Nb", 0.8902, 0.8652, 0.6801], ["O", 0.7244, 0.4275, 0.8763], ["O", 0.6876, 0.8439, 0.9679], ["O", 0.3256, 0.3023, 0.7213], ["O", 0.4162, 0.6811, 0.884], ["Nb", 0.3253, 0.5948, 0.6381], ["Nb", 0.7623, 0.5313, 0.672], ["O", 0.1484, 0.8098, 0.9646], ["Nb", 0.9573, 0.9977, 0.607], ["O", 0.8471, 0.2064, 0.9648], ["Nb", 0.3416, 0.0296, 0.5945], ["O", 0.8109, 0.0351, 0.9272], ["O", 0.5036, 0.4739, 0.9666], ["Hf", 0.1313, 0.8342, 0.8484], ["O", 0.4699, 0.0071, 0.5739], ["Hf", 0.3044, 0.4712, 0.7378], ["O", 0.4107, 0.1262, 0.7989], ["O", 0.4957, 0.9051, 0.9138], ["O", 0.2191, 0.0631, 0.7505], ["Hf", 0.2405, 0.0684, 0.8986], ["O", 0.9545, 0.7577, 0.9161], ["O", 0.4265, 0.8391, 0.7106], ["Nb", 0.3799, 0.3832, 0.6845], ["Nb", 0.9704, 0.3078, 0.5941], ["Nb", 0.2674, 0.9934, 0.7849], ["O", 0.6824, 0.2395, 0.9195], ["Nb", 0.9986, 0.1503, 0.9401], ["O", 0.6641, 0.9722, 0.7433], ["Nb", 0.2043, 0.4936, 0.9405], ["O", 0.0348, 0.9123, 0.7035], ["O", 0.1638, 0.8274, 0.5707], ["O", 0.9973, 0.0395, 0.9664], ["O", 0.8859, 0.5098, 0.9207], ["O", 0.7987, 0.6505, 0.5751], ["Nb", 0.2709, 0.8131, 0.6884], ["O", 0.9991, 0.523, 0.5727], ["Nb", 0.5105, 0.6049, 0.8987], ["Nb", 0.4697, 0.8486, 0.7446], ["O", 0.1286, 0.3554, 0.5732], ["Nb", 0.323, 0.7948, 0.8995], ["O", 0.7281, 0.6932, 0.6823], ["O", 0.327, 0.4423, 0.6534], ["O", 0.3884, 0.1874, 0.9668], ["O", 0.2501, 0.9086, 0.9116], ["O", 0.2422, 0.8253, 0.6164], ["O", 0.4149, 0.151, 0.8753], ["O", 0.2114, 0.8867, 0.662], ["O", 0.3874, 0.533, 0.7028], ["O", 0.9551, 0.6809, 0.8638], ["O", 0.9802, 0.945, 0.6491], ["O", 0.0034, 0.5111, 0.9631], ["O", 0.6886, 0.3503, 0.9648], ["O", 0.8697, 0.3781, 0.6109], ["O", 0.3041, 0.6771, 0.572], ["O", 0.8405, 0.4733, 0.6979], ["O", 0.5581, 0.4157, 0.6806], ["Nb", 0.5363, 0.3277, 0.888], ["O", 0.2477, 0.1826, 0.6798], ["Nb", 0.0765, 0.8227, 0.6353], ["O", 0.1097, 0.1255, 0.9171], ["O", 0.4573, 0.43, 0.877], ["Nb", 0.6309, 0.9129, 0.9411], ["O", 0.6151, 0.4729, 0.9185], ["O", 0.9704, 0.1697, 0.6169], ["O", 0.9748, 0.0094, 0.5725], ["O", 0.664, 0.5477, 0.6152], ["O", 0.858, 0.664, 0.9661], ["Nb", 0.8301, 0.6138, 0.8911], ["Nb", 0.2095, 0.0858, 0.7113], ["O", 0.5807, 0.7315, 0.9255], ["O", 0.1912, 0.6399, 0.92], ["O", 0.1723, 0.5391, 0.6171], ["Nb", 0.6229, 0.67, 0.5933], ["O", 0.3651, 0.9062, 0.7638], ["O", 0.2731, 0.8073, 0.8653], ["O", 0.0088, 0.3343, 0.9257], ["O", 0.9393, 0.7099, 0.6632], ["O", 0.131, 0.468, 0.7316], ["O", 0.4223, 0.6666, 0.7534], ["O", 0.8362, 0.1923, 0.5718], ["O", 0.1256, 0.0572, 0.7939], ["Nb", 0.1061, 0.1467, 0.7658], ["O", 0.432, 0.1278, 0.6207], ["Nb", 0.9968, 0.6809, 0.9451], ["O", 0.5453, 0.9795, 0.9643], ["O", 0.0533, 0.1266, 0.7271], ["O", 0.3083, 0.6172, 0.9661], ["O", 0.5009, 0.5276, 0.5724]]}, "structure_after_r2scan": {"lattice_angstrom": [[9.567, 5.524, 0.0], [-9.567, 5.524, 0.0], [0.0, 0.0, 52.186]], "sites_fractional": [["Ga", 0.9985, 0.5035, 0.5363], ["Ga", 0.1671, 0.8338, 0.5362], ["Ga", 0.9977, 0.0004, 0.5378], ["Ga", 0.162, 0.3354, 0.5386], ["Ga", 0.3328, 0.6669, 0.5363], ["Ga", 0.3302, 0.1651, 0.5383], ["Ga", 0.4987, 0.4996, 0.5371], ["Ga", 0.6655, 0.8311, 0.5371], ["Ga", 0.4962, 0.9996, 0.5386], ["Ga", 0.6673, 0.3346, 0.539], ["Ga", 0.8299, 0.6642, 0.5389], ["Ga", 0.8294, 0.1654, 0.5361], ["N", 0.1662, 0.6668, 0.5241], ["N", 0.3319, 0.0007, 0.5246], ["N", 0.1641, 0.1691, 0.5263], ["N", 0.3306, 0.4981, 0.5256], ["N", 0.5, 0.8348, 0.5257], ["N", 0.4993, 0.332, 0.5263], ["N", 0.6663, 0.6649, 0.5247], ["N", 0.8315, 0.9993, 0.5251], ["N", 0.6628, 0.1668, 0.5258], ["N", 0.8311, 0.5005, 0.5252], ["N", 0.9972, 0.8326, 0.5263], ["N", 0.9966, 0.3349, 0.525], ["Ga", 0.1666, 0.6667, 0.4873], ["Ga", 0.3336, 0.0004, 0.4879], ["Ga", 0.1666, 0.1673, 0.4885], ["Ga", 0.3328, 0.4994, 0.4881], ["Ga", 0.5003, 0.8342, 0.4881], ["Ga", 0.5002, 0.3329, 0.4885], ["Ga", 0.6671, 0.6663, 0.4879], ["Ga", 0.8332, 0.9996, 0.4878], ["Ga", 0.6655, 0.1669, 0.4883], ["Ga", 0.8326, 0.5002, 0.4881], ["Ga", 0.999, 0.8327, 0.4884], ["Ga", 0.0001, 0.3339, 0.4878], ["N", 0.0, 0.5, 0.4756], ["N", 0.1667, 0.8333, 0.4756], ["N", 0.0, 0.0, 0.4756], ["N", 0.1667, 0.3333, 0.4756], ["N", 0.3333, 0.6667, 0.4756], ["N", 0.3333, 0.1667, 0.4756], ["N", 0.5, 0.5, 0.4756], ["N", 0.6667, 0.8333, 0.4756], ["N", 0.5, 0.0, 0.4756], ["N", 0.6667, 0.3333, 0.4756], ["N", 0.8333, 0.6667, 0.4756], ["N", 0.8333, 0.1667, 0.4756], ["Ga", 0.0, 0.5, 0.4381], ["Ga", 0.1667, 0.8333, 0.4381], ["Ga", 0.0, 0.0, 0.4381], ["Ga", 0.1667, 0.3333, 0.4381], ["Ga", 0.3333, 0.6667, 0.4381], ["Ga", 0.3333, 0.1667, 0.4381], ["Ga", 0.5, 0.5, 0.4381], ["Ga", 0.6667, 0.8333, 0.4381], ["Ga", 0.5, 0.0, 0.4381], ["Ga", 0.6667, 0.3333, 0.4381], ["Ga", 0.8333, 0.6667, 0.4381], ["Ga", 0.8333, 0.1667, 0.4381], ["N", 0.1667, 0.6667, 0.4258], ["N", 0.3333, 1.0, 0.4258], ["N", 0.1667, 0.1667, 0.4258], ["N", 0.3333, 0.5, 0.4258], ["N", 0.5, 0.8333, 0.4258], ["N", 0.5, 0.3333, 0.4258], ["N", 0.6667, 0.6667, 0.4258], ["N", 0.8333, 1.0, 0.4258], ["N", 0.6667, 0.1667, 0.4258], ["N", 0.8333, 0.5, 0.4258], ["N", 0.0, 0.8333, 0.4258], ["N", 1.0, 0.3333, 0.4258], ["Ga", 0.1667, 0.6667, 0.3883], ["Ga", 0.3333, 1.0, 0.3883], ["Ga", 0.1667, 0.1667, 0.3883], ["Ga", 0.3333, 0.5, 0.3883], ["Ga", 0.5, 0.8333, 0.3883], ["Ga", 0.5, 0.3333, 0.3883], ["Ga", 0.6667, 0.6667, 0.3883], ["Ga", 0.8333, 1.0, 0.3883], ["Ga", 0.6667, 0.1667, 0.3883], ["Ga", 0.8333, 0.5, 0.3883], ["Ga", 0.0, 0.8333, 0.3883], ["Ga", 1.0, 0.3333, 0.3883], ["N", 0.0, 0.5, 0.3761], ["N", 0.1667, 0.8333, 0.3761], ["N", 0.0, 0.0, 0.3761], ["N", 0.1667, 0.3333, 0.3761], ["N", 0.3333, 0.6667, 0.3761], ["N", 0.3333, 0.1667, 0.3761], ["N", 0.5, 0.5, 0.3761], ["N", 0.6667, 0.8333, 0.3761], ["N", 0.5, 0.0, 0.3761], ["N", 0.6667, 0.3333, 0.3761], ["N", 0.8333, 0.6667, 0.3761], ["N", 0.8333, 0.1667, 0.3761], ["Ga", 0.0, 0.5, 0.3386], ["Ga", 0.1667, 0.8333, 0.3386], ["Ga", 0.0, 0.0, 0.3386], ["Ga", 0.1667, 0.3333, 0.3386], ["Ga", 0.3333, 0.6667, 0.3386], ["Ga", 0.3333, 0.1667, 0.3386], ["Ga", 0.5, 0.5, 0.3386], ["Ga", 0.6667, 0.8333, 0.3386], ["Ga", 0.5, 0.0, 0.3386], ["Ga", 0.6667, 0.3333, 0.3386], ["Ga", 0.8333, 0.6667, 0.3386], ["Ga", 0.8333, 0.1667, 0.3386], ["N", 0.1667, 0.6667, 0.3263], ["N", 0.3333, 1.0, 0.3263], ["N", 0.1667, 0.1667, 0.3263], ["N", 0.3333, 0.5, 0.3263], ["N", 0.5, 0.8333, 0.3263], ["N", 0.5, 0.3333, 0.3263], ["N", 0.6667, 0.6667, 0.3263], ["N", 0.8333, 1.0, 0.3263], ["N", 0.6667, 0.1667, 0.3263], ["N", 0.8333, 0.5, 0.3263], ["N", 0.0, 0.8333, 0.3263], ["N", 1.0, 0.3333, 0.3263], ["H", 0.3333, 1.0, 0.3068], ["H", 0.1667, 0.1667, 0.3068], ["H", 0.3333, 0.5, 0.3068], ["H", 0.5, 0.8333, 0.3068], ["H", 0.6667, 0.6667, 0.3068], ["H", 0.6667, 0.1667, 0.3068], ["H", 0.8333, 0.5, 0.3068], ["H", 0.0, 0.8333, 0.3068], ["H", 1.0, 0.3333, 0.3068], ["Ga", 0.0033, 0.5019, 0.9991], ["Ga", 0.168, 0.8334, 0.9995], ["Ga", 0.9997, 0.0033, 0.0003], ["Ga", 0.1671, 0.3313, 0.9993], ["Ga", 0.3323, 0.6629, 0.0006], ["Ga", 0.3387, 0.167, 0.0006], ["Ga", 0.5013, 0.4988, 0.0013], ["Ga", 0.6694, 0.8347, 0.0019], ["Ga", 0.5047, 0.9968, 0.998], ["Ga", 0.6712, 0.3346, 0.0011], ["Ga", 0.8354, 0.6677, 0.0009], ["Ga", 0.835, 0.1701, 0.9995], ["N", 0.1676, 0.6672, 0.0122], ["N", 0.3374, 0.9977, 0.0111], ["N", 0.171, 0.1676, 0.0119], ["N", 0.3333, 0.4963, 0.0124], ["N", 0.4985, 0.8294, 0.0123], ["N", 0.5051, 0.3341, 0.0134], ["N", 0.6687, 0.6661, 0.0125], ["N", 0.8353, 0.0051, 0.013], ["N", 0.6666, 0.1655, 0.0119], ["N", 0.8375, 0.5013, 0.0124], ["N", 0.0021, 0.8372, 0.0119], ["N", 0.0033, 0.3361, 0.012], ["Ga", 0.1664, 0.6665, 0.0495], ["Ga", 0.3343, 0.9994, 0.0491], ["Ga", 0.1674, 0.1673, 0.0495], ["Ga", 0.3328, 0.4991, 0.0498], ["Ga", 0.4993, 0.8331, 0.0497], ["Ga", 0.5008, 0.3334, 0.0502], ["Ga", 0.667, 0.6664, 0.05], ["Ga", 0.834, 0.0015, 0.05], ["Ga", 0.6664, 0.166, 0.0494], ["Ga", 0.8342, 0.5, 0.0498], ["Ga", 0.0006, 0.8343, 0.0495], ["Ga", 0.0005, 0.334, 0.0494], ["N", 0.0, 0.5, 0.062], ["N", 0.1667, 0.8333, 0.062], ["N", 0.0, 0.0, 0.062], ["N", 0.1667, 0.3333, 0.062], ["N", 0.3333, 0.6667, 0.062], ["N", 0.3333, 0.1667, 0.062], ["N", 0.5, 0.5, 0.062], ["N", 0.6667, 0.8333, 0.062], ["N", 0.5, 0.0, 0.062], ["N", 0.6667, 0.3333, 0.062], ["N", 0.8333, 0.6667, 0.062], ["N", 0.8333, 0.1667, 0.062], ["Ga", 0.0, 0.5, 0.0995], ["Ga", 0.1667, 0.8333, 0.0995], ["Ga", 0.0, 0.0, 0.0995], ["Ga", 0.1667, 0.3333, 0.0995], ["Ga", 0.3333, 0.6667, 0.0995], ["Ga", 0.3333, 0.1667, 0.0995], ["Ga", 0.5, 0.5, 0.0995], ["Ga", 0.6667, 0.8333, 0.0995], ["Ga", 0.5, 0.0, 0.0995], ["Ga", 0.6667, 0.3333, 0.0995], ["Ga", 0.8333, 0.6667, 0.0995], ["Ga", 0.8333, 0.1667, 0.0995], ["N", 0.1667, 0.6667, 0.1118], ["N", 0.3333, 1.0, 0.1118], ["N", 0.1667, 0.1667, 0.1118], ["N", 0.3333, 0.5, 0.1118], ["N", 0.5, 0.8333, 0.1118], ["N", 0.5, 0.3333, 0.1118], ["N", 0.6667, 0.6667, 0.1118], ["N", 0.8333, 1.0, 0.1118], ["N", 0.6667, 0.1667, 0.1118], ["N", 0.8333, 0.5, 0.1118], ["N", 0.0, 0.8333, 0.1118], ["N", 1.0, 0.3333, 0.1118], ["Ga", 0.1667, 0.6667, 0.1493], ["Ga", 0.3333, 1.0, 0.1493], ["Ga", 0.1667, 0.1667, 0.1493], ["Ga", 0.3333, 0.5, 0.1493], ["Ga", 0.5, 0.8333, 0.1493], ["Ga", 0.5, 0.3333, 0.1493], ["Ga", 0.6667, 0.6667, 0.1493], ["Ga", 0.8333, 1.0, 0.1493], ["Ga", 0.6667, 0.1667, 0.1493], ["Ga", 0.8333, 0.5, 0.1493], ["Ga", 0.0, 0.8333, 0.1493], ["Ga", 1.0, 0.3333, 0.1493], ["N", 0.0, 0.5, 0.1616], ["N", 0.1667, 0.8333, 0.1616], ["N", 0.0, 0.0, 0.1616], ["N", 0.1667, 0.3333, 0.1616], ["N", 0.3333, 0.6667, 0.1616], ["N", 0.3333, 0.1667, 0.1616], ["N", 0.5, 0.5, 0.1616], ["N", 0.6667, 0.8333, 0.1616], ["N", 0.5, 0.0, 0.1616], ["N", 0.6667, 0.3333, 0.1616], ["N", 0.8333, 0.6667, 0.1616], ["N", 0.8333, 0.1667, 0.1616], ["Ga", 0.0, 0.5, 0.1991], ["Ga", 0.1667, 0.8333, 0.1991], ["Ga", 0.0, 0.0, 0.1991], ["Ga", 0.1667, 0.3333, 0.1991], ["Ga", 0.3333, 0.6667, 0.1991], ["Ga", 0.3333, 0.1667, 0.1991], ["Ga", 0.5, 0.5, 0.1991], ["Ga", 0.6667, 0.8333, 0.1991], ["Ga", 0.5, 0.0, 0.1991], ["Ga", 0.6667, 0.3333, 0.1991], ["Ga", 0.8333, 0.6667, 0.1991], ["Ga", 0.8333, 0.1667, 0.1991], ["N", 0.1667, 0.6667, 0.2113], ["N", 0.3333, 1.0, 0.2113], ["N", 0.1667, 0.1667, 0.2113], ["N", 0.3333, 0.5, 0.2113], ["N", 0.5, 0.8333, 0.2113], ["N", 0.5, 0.3333, 0.2113], ["N", 0.6667, 0.6667, 0.2113], ["N", 0.8333, 1.0, 0.2113], ["N", 0.6667, 0.1667, 0.2113], ["N", 0.8333, 0.5, 0.2113], ["N", 0.0, 0.8333, 0.2113], ["N", 1.0, 0.3333, 0.2113], ["H", 0.3333, 1.0, 0.2309], ["H", 0.1667, 0.1667, 0.2309], ["H", 0.3333, 0.5, 0.2309], ["H", 0.5, 0.8333, 0.2309], ["H", 0.6667, 0.6667, 0.2309], ["H", 0.6667, 0.1667, 0.2309], ["H", 0.8333, 0.5, 0.2309], ["H", 0.0, 0.8333, 0.2309], ["H", 1.0, 0.3333, 0.2309], ["Nb", 0.1737, 0.6708, 0.5902], ["O", 0.7017, 0.362, 0.5741], ["O", 0.1121, 0.4185, 0.6745], ["O", 0.8082, 0.8221, 0.6133], ["Nb", 0.5165, 0.3406, 0.9484], ["O", 0.1402, 0.9638, 0.6122], ["O", 0.3449, 0.9794, 0.7079], ["Nb", 0.8299, 0.331, 0.9387], ["Nb", 0.0456, 0.4369, 0.7031], ["O", 0.2693, 0.3265, 0.7686], ["O", 0.1452, 0.3241, 0.9633], ["O", 0.7051, 0.6769, 0.8852], ["O", 0.0003, 0.6608, 0.6144], ["O", 0.9173, 0.2375, 0.717], ["O", 0.1914, 0.8392, 0.8116], ["O", 0.9553, 0.1015, 0.7661], ["Nb", 0.8078, 0.4907, 0.5988], ["O", 0.4998, 0.6563, 0.6195], ["O", 0.3636, 0.7107, 0.6647], ["O", 0.4014, 0.2334, 0.9182], ["O", 0.1533, 0.6538, 0.7031], ["O", 0.6654, 0.8029, 0.5714], ["O", 0.3208, 0.1449, 0.5729], ["O", 0.7941, 0.4471, 0.6421], ["O", 0.8585, 0.9547, 0.7013], ["O", 0.1333, 0.9785, 0.8656], ["Nb", 0.8916, 0.0748, 0.7304], ["O", 0.3311, 0.4832, 0.9214], ["Nb", 0.9202, 0.8446, 0.6825], ["O", 0.7167, 0.4264, 0.8763], ["O", 0.6911, 0.8528, 0.9676], ["O", 0.3632, 0.2873, 0.7211], ["O", 0.4163, 0.6814, 0.8848], ["Nb", 0.3439, 0.5766, 0.6398], ["Nb", 0.796, 0.5145, 0.6725], ["O", 0.1457, 0.8098, 0.9644], ["Nb", 0.9724, 0.9789, 0.6079], ["O", 0.8416, 0.2018, 0.9646], ["Nb", 0.3538, 0.0261, 0.5942], ["O", 0.8119, 0.0387, 0.9262], ["O", 0.5004, 0.4742, 0.9663], ["Hf", 0.1311, 0.8255, 0.8483], ["O", 0.4818, 0.0049, 0.5733], ["Hf", 0.3487, 0.4597, 0.7377], ["O", 0.4405, 0.1037, 0.8003], ["O", 0.497, 0.9082, 0.9135], ["O", 0.2558, 0.0519, 0.7519], ["Hf", 0.2346, 0.0659, 0.8979], ["O", 0.9569, 0.7582, 0.9156], ["O", 0.4558, 0.8215, 0.7128], ["Nb", 0.4135, 0.3651, 0.6839], ["Nb", 0.9691, 0.274, 0.5942], ["Nb", 0.2968, 0.9736, 0.7859], ["O", 0.6828, 0.2352, 0.9193], ["Nb", 0.9969, 0.1506, 0.9399], ["O", 0.699, 0.9634, 0.7441], ["Nb", 0.1996, 0.4941, 0.9407], ["O", 0.0717, 0.8966, 0.7044], ["O", 0.1823, 0.8241, 0.5713], ["O", 0.9954, 0.0381, 0.9659], ["O", 0.8798, 0.5085, 0.9207], ["O", 0.8099, 0.6445, 0.5745], ["Nb", 0.3045, 0.8017, 0.6893], ["O", 0.0046, 0.5365, 0.5719], ["Nb", 0.5102, 0.6064, 0.9], ["Nb", 0.5055, 0.835, 0.7463], ["O", 0.1268, 0.3442, 0.5733], ["Nb", 0.3228, 0.7953, 0.9], ["O", 0.761, 0.6707, 0.6855], ["O", 0.3534, 0.423, 0.6536], ["O", 0.3788, 0.1865, 0.9664], ["O", 0.2501, 0.9105, 0.9114], ["O", 0.2623, 0.8212, 0.6165], ["O", 0.4059, 0.1554, 0.8742], ["O", 0.2403, 0.873, 0.6633], ["O", 0.4325, 0.5188, 0.7024], ["O", 0.9537, 0.6738, 0.8636], ["O", 0.9971, 0.9235, 0.6504], ["O", 0.0021, 0.5111, 0.9629], ["O", 0.6818, 0.3471, 0.9644], ["O", 0.8932, 0.3714, 0.6089], ["O", 0.308, 0.6621, 0.5714], ["O", 0.877, 0.4484, 0.6964], ["O", 0.5901, 0.3943, 0.6795], ["Nb", 0.528, 0.3308, 0.8874], ["O", 0.2764, 0.1634, 0.6807], ["Nb", 0.1031, 0.8147, 0.6367], ["O", 0.1059, 0.1266, 0.9162], ["O", 0.455, 0.4368, 0.8761], ["Nb", 0.6318, 0.9208, 0.9412], ["O", 0.6045, 0.4712, 0.9182], ["O", 0.9739, 0.1449, 0.6182], ["O", 0.9861, 0.0006, 0.5733], ["O", 0.6748, 0.5281, 0.6135], ["O", 0.8542, 0.6634, 0.9656], ["Nb", 0.8286, 0.6121, 0.891], ["Nb", 0.2454, 0.0721, 0.7127], ["O", 0.5801, 0.7378, 0.9259], ["O", 0.1875, 0.6387, 0.9197], ["O", 0.1985, 0.5421, 0.6184], ["Nb", 0.6359, 0.6569, 0.5933], ["O", 0.3943, 0.8856, 0.7651], ["O", 0.2741, 0.8041, 0.8656], ["O", 0.0066, 0.3355, 0.9257], ["O", 0.9717, 0.695, 0.6646], ["O", 0.1759, 0.4522, 0.7294], ["O", 0.4636, 0.6532, 0.7537], ["O", 0.8338, 0.168, 0.5715], ["O", 0.1593, 0.0471, 0.7948], ["Nb", 0.1441, 0.1385, 0.7669], ["O", 0.4456, 0.1253, 0.6202], ["Nb", 0.9945, 0.681, 0.9451], ["O", 0.5384, 0.9801, 0.9639], ["O", 0.0872, 0.1071, 0.7285], ["O", 0.305, 0.6185, 0.966], ["O", 0.5099, 0.5176, 0.5722]]}, "definitions": "The barrier for holes is the channel's valence edge less the insulator's, and that for electrons is the insulator's conduction edge less the channel's. By our own rule, the glass's valence edge passes over one filled level for every 20 anions, which in oxides usually puts it 0.2 to 0.7 eV under the highest, and with nitrogen can put it further. Its conduction edge passes over up to as many empty levels that are spread over fewer than ten atoms.", "run_times": ["r²SCAN and HSE06 on the channel's crystal (4 atoms): 11 s on 16 vCPUs (Intel Xeon).", "melt, quench and vibrations of the glass with PET-MAD, 6 runs (100 atoms): 1,700 to 2,120 s each on 4 vCPUs (AMD EPYC).", "r²SCAN relaxation of the glass in the DFT code, 6 runs (100 atoms): 446 to 1,122 s each on 16 vCPUs (AMD EPYC, Intel Xeon).", "levels of the glass in the DFT code, once with HSE06 and twice with dielectric-dependent PBE0, 6 runs (100 atoms): 338 to 763 s each on 16 vCPUs (AMD EPYC, Intel Xeon).", "melt and quench of the insulator on the channel with PET-MAD, 10 runs (284 atoms): 696 to 1,613 s each on 16 vCPUs (AMD EPYC, Intel Xeon).", "r²SCAN relaxation of the stack in the DFT code, 10 runs (374 atoms): 501 to 813 s each on 16 vCPUs (AMD EPYC, Intel Xeon)."]}